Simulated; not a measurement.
{"formula": "ZnGeSe2", "space_group": "P3m1", "property": "infrared spectrum", "method": {"name": "r²SCAN+rVV10, from the harmonic vibrations at Γ and the Born charges, with the response to a field in r²SCAN", "program": "dft", "known_error": "In our tests of r²SCAN on 200 measured infrared and Raman lines of 41 crystals, half of the frequencies were within 1.6% and nine in ten within 7%, soft ones worst, but no intensity was compared with a measurement."}, "notes": ["By symmetry, the optical modes are 3A1 + 3E, seen in both Raman and infrared spectra.", "Only a few kinds of bond are examined in naming a mode's motion, so it may also stretch others.", "The lines are at their harmonic, transverse frequencies. Stability away from Γ wasn't calculated. Intensities are areas, averaged over directions and for a mole of the formula as it's written. A relative one has the largest as 100. Brackets give the direction of the field that is absorbed. Only the main shares of the kinetic energy are given.", "The remaining notes are on the crystal's structure and ground state.", "The gap in r²SCAN+rVV10 is typically 20 to 30% too narrow, by our tests."], "values": {"infrared_active_lines": 6, "strongest_line_cm-1": 149, "its_intensity_km_per_mol": 715, "total_intensity_km_per_mol": 1309, "highest_polar_longitudinal_frequency_cm-1": 245, "lines": [{"frequency_cm-1": 52, "symmetry": "E (⊥ c)", "relative_intensity": 9, "raman_active": true, "kinetic_energy": "Se 42%, Ge 34%, Zn 24%"}, {"frequency_cm-1": 127, "symmetry": "A1 (∥ c)", "relative_intensity": 12, "raman_active": true, "kinetic_energy": "Se 77%, Ge 21%"}, {"frequency_cm-1": 149, "symmetry": "E (⊥ c)", "relative_intensity": 100, "raman_active": true, "kinetic_energy": "Se 55%, Ge 41%"}, {"frequency_cm-1": 180, "symmetry": "A1 (∥ c)", "relative_intensity": 11, "raman_active": true, "kinetic_energy": "Zn 73%, Ge 21%", "motion": "stretches Zn–Se"}, {"frequency_cm-1": 207, "symmetry": "E (⊥ c)", "relative_intensity": 35, "raman_active": true, "kinetic_energy": "Se 49%, Zn 49%", "motion": "stretches Zn–Se"}, {"frequency_cm-1": 227, "symmetry": "A1 (∥ c)", "relative_intensity": 15, "raman_active": true, "kinetic_energy": "Se 64%, Ge 34%"}]}, "structure": {"cell": {"a": 3.956, "c": 6.824}, "sites": [["Zn", "1a", 0, 0, 0], ["Ge", "1b", "1/3", "2/3", 0.4452], ["Se", "1a", 0, 0, 0.6378], ["Se", "1c", "2/3", "1/3", 0.1261]], "relaxed_in": "r²SCAN+rVV10", "starting_structure": "a calculated one from the Alexandria database"}, "ground_state": {"method": "r²SCAN+rVV10", "program": "dft", "energy_above_hull_meV_per_atom": 82, "magnetic_order": "none"}, "notes_on_the_results": {"notes": ["The Born charges, as means over directions and each element's atoms, are 2.47 for Zn, 3.14 for Ge and −2.80 for Se. A line's dipole needn't follow from the mean Born charges, since their principal values run from 1.72 to 3.85 for Ge and from −3.31 to −2.15 for Se."]}, "run_times": {"this_property": ["r²SCAN+rVV10 finite-difference Γ-point phonons with their ground state (4 atoms, 196 k-points): 15 s on 16 vCPUs (Intel Xeon).", "r²SCAN DFPT permittivity and Born charges with their ground state (4 atoms, 196 k-points, 600-point k-mesh for the density and further k-points of its own for the field's response): 63 s on 4 vCPUs (Intel Xeon).", "Together these used 8.2 vCPU-minutes."]}}